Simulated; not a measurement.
{"formula": "TiGeSi", "space_group": "C2/c", "property": "electric field gradients and quadrupole couplings", "method": {"name": "r²SCAN", "program": "dft", "known_error": "In our tests on 74 crystals, 83 quadrupole couplings of various elements lay typically 10% from the measured ones, and within 25% four times in five, though small ones can be far off."}, "notes": ["The gradients are for atoms at rest. Vzz is the tensor's principal value of largest size. A coupling is the size of eQVzz/h, for the isotope's tabulated quadrupole moment Q (Stone, IAEA, INDC(NDS)-0833, 2021)."], "caution": "Some of these results are doubtful; see the notes after them.", "structure": {"cell": {"a": 4.901, "b": 8.438, "c": 4.963, "beta": 119.43}, "sites": [["Ti", "4e", 0, 0.1237, 0.25], ["Ge", "4e", 0, 0.7927, 0.25], ["Si", "4e", 0, 0.4634, 0.25]], "relaxed_in": "r²SCAN", "starting_structure": "an ordered model of a disordered alloy, made by putting other elements into a structure from the Materials Project or the Crystallography Open Database and relaxing it with the learned potential PET-OMat"}, "values": {"sites": {"Ti": {"Vzz_1e21_V_per_m2": 1.48, "asymmetry": 0.86, "Vzz_axis": "along b (along its bonds to Ge and Si)", "isotope": "49Ti", "quadrupole_coupling_size_MHz": 8.83, "highest_NQR_line_MHz": 1.74}, "Ge": {"Vzz_1e21_V_per_m2": -9.93, "asymmetry": 0.48, "isotope": "73Ge", "quadrupole_coupling_size_MHz": 47.0, "highest_NQR_line_MHz": 7.69}, "Si": {"Vzz_1e21_V_per_m2": -3.52, "asymmetry": 0.08}}}, "ground_state": {"method": "r²SCAN", "program": "dft", "energy_above_hull_meV_per_atom": 96, "magnetic_order": "none"}, "notes_on_the_results": {"notes": ["At Ge and Si, a coarser mesh of k-points may change the gradient by up to a quarter, or by 0.04 × 10²¹ V/m² where it is small.", "Where the asymmetry is near 1, Vzz's sign and axis say little.", "The remaining notes are on the crystal's structure and ground state.", "Another structure of this formula, one from Alexandria in space group Cmcm, lies 40 meV per atom below the crystal."]}, "run_times": {"this_property": ["r²SCAN single point with electric field gradients, 2 runs (6 atoms): 11 s (13×13×13 k-mesh) and 17 s (17×17×17 k-mesh) on 16 vCPUs (AMD EPYC)."]}}